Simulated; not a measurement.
{"formula": "OsSb2", "space_group": "Pnnm", "property": "an insulator's band gap by Slater's half-occupation idea, a semilocal stand-in for GW", "method": {"name": "the DFT-1/2 method, starting from the crystal as relaxed in r²SCAN", "program": "VASP 6.6.1; Quantum ESPRESSO 7.5 for the free atoms' tabulated potentials", "run_in": "PBEsol-1/2", "in_general": "Ferreira, Marques and Teles's method (2008) adds to PBEsol the change in an atom's potential on losing half an electron, cut off to give the widest gap. It is self-consistent, without spin–orbit coupling. Against Tran and Blaha's measured gaps (2017), ours average 0.3 eV too wide for 32 semiconductors (at worst 1.0), and too narrow for five wide-gap oxides (0.5), seven wide-gap halides (1.0), and copper(I) oxide and halides (0.9). Quantum ESPRESSO's atomic code gives that change in the potential, and VASP the levels. Our own scripts trim the change, add it to the PAW data, choose the shells and radii, and find the band edges.", "caveats": ["Its base functional and its rule for d shells were kept here partly because the alternatives overshot measured gaps further, and this crystal may have been among those compared."]}, "caution": "Some of these results are doubtful; see the notes after them.", "values": {"band_gap_in_PBEsol-1/2_in_eV": 0.52, "excess_of_the_least_direct_gap_over_the_band_gap_in_PBEsol-1/2_in_eV": 0.23}, "structure": {"cell": {"a": 5.967, "b": 6.723, "c": 3.243}, "sites": [["Os", "2a", 0, 0, 0], ["Sb", "4g", 0.1819, 0.3589, 0]], "relaxed_in": "r²SCAN", "starting_structure": "a measured one from the Crystallography Open Database"}, "notes_on_the_results": {"notes": ["Band gap in PBEsol-1/2, by VASP, on the structure that r²SCAN gave: 0.52 eV, indirect, from a point near k = (0, 0.44, 0.17) to a point near k = (0, 0, 0.25). The least direct gap is 0.76 eV, at a point near k = (0, 0.24, 0.25). Here k is in the reciprocal axes of the conventional cell.", "In plain PBEsol, the valence top's projection on the atoms' orbitals is 69% Sb p and 21% Os d. A quarter of an electron was taken from Sb 5p, since its atoms are bonded to corrected atoms and share the hole with them.", "The radii were scanned on a coarser k-mesh, where plain PBEsol gives a gap of 0.31 eV. With Sb 5p's potential cut off at 1.80, 2.11 and 2.47 Å, the gap is 0.52, 0.57 and 0.51 eV, against 0.31 without it, so 2.10 Å was taken, at the peak of a curve through those. With Os 5d's potential cut off at 2.07, 2.43 and 2.84 Å, the gap is 0.30, 0.32 and 0.27 eV, against 0.57 without it, so it was left out.", "With the correction, the projection is 67% Os d and 27% Sb p at the valence top, and 78% Os d and 18% Sb p at the conduction bottom. Both edges have much Os d in them. The correction lowers all of a shell's orbitals alike, so the method is unreliable for such a gap.", "Band gap in r²SCAN itself, by our DFT code in the ground state: 0.50 eV, indirect, from the zone-boundary point k = (0.5, 0.5, 0.5) to a point near k = (0, 0, 0.25)."], "on_the_method": {"caveats": ["With the correction, the projection is 67% Os d and 27% Sb p at the valence top, and 78% Os d and 18% Sb p at the conduction bottom. Both edges have much Os d in them. The correction lowers all of a shell's orbitals alike, so the method is unreliable for such a gap."]}}, "run_times": {"this_calculation": ["VASP, PBEsol-1/2 ground state and band-edge search, with the coarser runs that choose the correction (6 atoms, 144 k-points): 6.4 min on 16 vCPUs (AMD EPYC)."]}}